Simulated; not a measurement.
{"formula": "BiPaMoO6", "space_group": "P-31c", "property": "refractive index and optical absorption", "method": {"name": "r²SCAN by independent particles, moved to HSE06's gap, without excitons, local fields, phonons or spin–orbit coupling", "program": "dft", "known_error": "In our test on PbTe, whose gap spin–orbit coupling nearly closes, this method falsely made it a solar cell of 28% efficiency."}, "notes": ["Spin–orbit coupling, which is left out, may change the gap and this spectrum.", "The onsets share the error of HSE06's gap. In our one test on a magnet of a 4d or 5d metal HSE06's gap was about 2 eV wider than the measured one, and in 44 magnetic insulators of 3d metals it missed by 0.7 eV on average.", "Coordinates of k are in the reciprocal axes of the conventional cell.", "The remaining notes are on the crystal's structure and ground state.", "Few compounds of Pa have been made, so a missing competing phase is likelier than usual.", "The ground state's two gaps alone don't show whether spin–orbit coupling has inverted the bands.", "With spin–orbit coupling a gap in r²SCAN is usually too narrow, unless the bands are inverted, so it needn't be nearer the real one than the gap without.", "r²SCAN can choose the wrong magnetic order, or give one to a crystal that really has none."], "caution": "Some of these results are doubtful; see the notes after them.", "structure": {"cell": {"a": 5.562, "c": 9.816}, "sites": [["Bi", "2b", 0, 0, 0], ["Pa", "2c", "1/3", "2/3", 0.25], ["Mo", "2d", "2/3", "1/3", 0.25], ["O", "12i", 0.0214, 0.3658, 0.6374]], "relaxed_in": "r²SCAN", "starting_structure": "a calculated one from the Alexandria database"}, "values": {"refractive_index_at_long_wavelengths": 2.57, "electronic_permittivity": 6.63, "refractive_index_at_589_nm": 2.34, "refractive_index_at_589_nm_by_polarisation": {"across c": 2.19, "along c": 2.61}, "birefringence_at_long_wavelengths": 0.357, "birefringence_at_589_nm": 0.412, "abbe_number": null, "onset_of_direct_absorption_at_1_per_μm_eV": 1.61, "onset_above_band_gap_eV": 0.03, "onset_of_direct_absorption_at_10_per_μm_eV": 1.61, "direct_absorption_at_589_nm_per_μm": 0, "efficiency_of_an_ideal_solar_cell_0.5_μm_thick_by_direct_absorption_percent": 20.7}, "ground_state": {"method": "r²SCAN", "program": "dft", "energy_above_hull_meV_per_atom": 174, "magnetic_order": "antiferromagnetic"}, "notes_on_the_results": {"notes": ["Spin–orbit coupling takes much of r²SCAN's gap, so this spectrum, which lacks it, may be far from the real one.", "Every transition is moved up by 1.22 eV, which makes the least direct gap 1.61 eV, as in HSE06. The band gap in HSE06 is 1.58 eV, and without phonons nothing is absorbed between the two.", "The transition across r²SCAN's least direct gap, at a point near k = (0.33, 0.33, 0.14), is weak: its Kane energy 2|p|²/m is 0.01 eV, as a mean over polarisations (0.02 across c and 0.00 along c). No transition at that point up to 3.0 eV higher has a mean Kane energy of 1 eV. But absorption is strong just above that gap, so the transition across the least direct gap doesn't describe the edge.", "Up to 9 eV, the mean ε₂, smoothed by 0.1 eV, has 6 peaks, of which the lowest in energy and the most prominent are 7.4 at 1.7 eV, 3.8 at 2.9 eV, 4.9 at 5.4 eV and 6.4 at 7.7 eV.", "The mean index rises by 1.9620 from 656 to 486 nm, for an Abbe number of 0.7, which doesn't count, since the crystal absorbs at or near those wavelengths.", "Sunlight (AM1.5G) offers 26.2 mA/cm² above the band gap of 1.58 eV, of which a film 500 nm thick on a mirror, with no reflection at its front, absorbs 17.7. With only the radiative loss of a perfect absorber with that gap, a film's efficiency would be 20.7%. That is as uncertain as the absorption near the edge.", "The shift exceeds the gap that it corrects, so the strength of the absorption near the edge is uncertain. Where that absorption is strong, the index is uncertain too, even at long wavelengths. In a magnet one shift for all transitions is crude, and those within an ion's own shell, which colour many such crystals, are missing. With Bi and Pa, spin–orbit coupling could lower the edge by anything from almost nothing to about 1.2 eV, and no value from this spectrum is corrected for that. If p, d or f levels of Bi and Pa form a band edge, spin–orbit coupling mixes them, which can brighten a weak or forbidden transition, though not one that parity forbids. r²SCAN misplaces the f levels of Pa, so the transitions from or to them are unreliable.", "HSE06 can hold up moments and open a false gap in a compound of a 4d or 5d metal that is really a metal, as many ruthenates and molybdates are.", "The remaining notes are on the crystal's structure and ground state.", "Without a U, the gap in r²SCAN of a compound with moments on an open d shell can be several times too narrow."]}, "run_times": {"this_property": ["HSE06 single point with band energies (18 atoms, 48 k-points, bands at 6 k-points, spin-polarised): 5.8 min on 16 vCPUs (Intel Xeon).", "r²SCAN single point with independent-particle optics, 2 runs (18 atoms, 196 k-points, spin-polarised): 88 s (1 k-point for the optics, 56 empty bands) and 13 min (90 empty bands, k·p interpolation between the k-points) on 16 vCPUs (Intel Xeon).", "Together these used 5.5 vCPU-hours."]}}